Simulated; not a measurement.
{"formula": "Sr2MnGaO5", "space_group": "Ima2", "property": "magnetic ordering temperature, exchange couplings and magnons", "method": {"name": "r²SCAN linear response, with a classical Monte Carlo", "program": "The DFT code and UppASD 6.0.2"}, "notes": ["These values belong to the calculated collinear order, which may well not be the real one, and another order would have others.", "The spins are turned slightly, with all the electrons free to relax, and the energy is mapped on E = −Σ J e·e over pairs of unit vectors, so a positive J favours parallel spins.", "The magnons are from linear spin-wave theory without anisotropy.", "The response leaves out the U with which the crystal was relaxed.", "The Curie–Weiss temperature is much rougher than an ordering temperature, and can have the wrong sign where couplings compete.", "A coupling's neighbours are the number of such pairs that an atom of its first site has, on average.", "With the same couplings, quantum spins S would have mean-field and Curie–Weiss temperatures (S + 1)/S times as large as these classical ones.", "The remaining notes are on the crystal's structure and ground state.", "In our tests on oxides, the gap in r²SCAN with a U missed measured ones by 0.5 eV on average, and was about as often too wide as too narrow.", "r²SCAN+U can choose the wrong magnetic order, or give one to a crystal that really has none."], "caution": "The crystal's structure or ground state is in some doubt; see the notes after the results.", "structure": {"cell": {"a": 16.329, "b": 5.498, "c": 5.355}, "sites": [["Sr", "8c", 0.1121, 0.0135, 0], ["Mn", "4a", 0, 0, 0.4973], ["Ga", "4b", 0.25, 0.5695, 0.04], ["O", "4b", 0.25, 0.6222, 0.3882], ["O", "8c", 0.0049, 0.7484, 0.2483], ["O", "8c", 0.1457, 0.0422, 0.4804]], "relaxed_in": "r²SCAN+U (U = 1.7 eV on Mn)", "starting_structure": "a calculated one from the Materials Project"}, "values": {"neel_temperature_K": 148, "mean_field_temperature_K": 227, "curie_weiss_temperature_K": -224, "model_keeps_the_order": true, "magnon_bandwidth_meV": 33, "fastest_magnon_speed_km_per_s": 14, "slowest_magnon_speed_km_per_s": 9.0, "mean_spins_with_what_they_induce_μB": {"Mn": 3.9}, "chief_couplings": [{"pair": "Mn–Mn", "distance_Å": 3.84, "neighbours": 4, "spins": "opposed", "J_meV": -13.5}, {"pair": "Mn–Mn", "distance_Å": 5.35, "neighbours": 2, "spins": "parallel", "J_meV": -1.2}, {"pair": "Mn–Mn", "distance_Å": 5.5, "neighbours": 2, "spins": "parallel", "J_meV": -1.1}, {"pair": "Mn–Mn", "distance_Å": 7.67, "neighbours": 4, "spins": "parallel", "J_meV": 1.4}, {"pair": "Mn–Mn", "distance_Å": 8.16, "neighbours": 2, "spins": "opposed", "J_meV": -2.0}]}, "ground_state": {"method": "r²SCAN+U", "program": "dft", "energy_above_hull_meV_per_atom": 0, "magnetic_order": "antiferromagnetic"}, "notes_on_the_results": {"notes": ["In this calculation it is an insulator.", "All of one atom's couplings add up to: Mn +58.8 meV. In such a sum each counts as positive where it favours this order. The model fades them out between 7 and 14 Å, and each sum is of the faded ones, though the chief couplings are given whole. In the model, parallel spins lie 58 meV per spin above this order, with the structure held.", "In the model this order is stable against every small turn, so no spiral, canting or other order lies lower.", "The response is on a k-mesh of 72 points, with a smearing of 0.05 eV.", "For Cr, Mn, Fe and Ni, r²SCAN's couplings are usually too strong (judging by Alaei et al., arXiv:2504.15764). Classical spins order too low, which partly hides that in the temperature.", "The remaining notes are on the crystal's structure and ground state.", "The crystal's relaxation began in space group C2 with 18 atoms in the primitive cell, and ended within 0.03 Å of the higher symmetry of space group Ima2.", "Against the structure on which the magnetic orders were first compared, the lowest one's relaxation strains the crystal by up to 2.2% and shifts atoms by up to 0.06 Å."]}, "run_times": {"this_property": ["r²SCAN single point (18 atoms, 64 k-points, spin-polarised, light settings): 23 s on 16 vCPUs (AMD EPYC).", "r²SCAN single point with exchange couplings (18 atoms, 72 k-points, spin-polarised): 4.7 min on 16 vCPUs (Intel Xeon).", "UppASD, classical Heisenberg Monte Carlo temperature scan with the model's ground state and spin waves (2 spins and 90 couplings per cell, supercells of some thousands of spins): 1.8 min on 2 vCPUs (AMD EPYC).", "Together these used 85 vCPU-minutes."]}}